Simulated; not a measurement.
{"material": "K₀.₅Ag₀.₅TaO₃/SrZrO₃ on PrScO₃(001)", "family": "junctions of perovskite oxides", "design": {"substrate": "PrScO3", "face": "001", "first": "K0.5Ag0.5TaO3", "second": "SrZrO3"}, "junction": "K₀.₅Ag₀.₅TaO₃/SrZrO₃ on PrScO₃(001)", "structure": "perovskite", "substrate": "PrScO₃", "face": "(001)", "method": {"program": "dft", "version": "0.2.0 for most permittivities and relaxations of superlattices", "settings": "PAW at 520 eV. Each layer is relaxed in r²SCAN as a strained bulk crystal. Its band edges are those of a dielectric-dependent hybrid, which is PBE0 with its share of exact exchange set once to the inverse of the layer's electronic permittivity in r²SCAN. r²SCAN adds the shifts from a finer k-mesh and from spin–orbit coupling. The potentials at the atoms of an r²SCAN superlattice line up the two layers, whose middles are held while the interfaces relax, and the barriers are the mean of its two interfaces'."}, "check_against_measurements": {"summary": "The barrier for holes was compared with five measured junctions (Schafranek et al., 2011; Treske et al., 2015; Baniecki et al., 2017; Kim et al., 2019; Hoffmann et al., 2026), which are too few for a verdict. Two of the five are photoemission values that their authors think 0.3 and 0.4 eV too small, and two more junctions were left out since laboratories disagree. Its mean error was 0.58 eV in a value, more than the measured values' mean size of 0.34 eV, and 0.43 eV in a change between two junctions, which beats predicting no change (0.73 eV) only through one of the five. Two barriers calculated as 1.1 eV were measured as 0.16 and 0.30 eV, and one calculated as −0.54 eV as 0.15 eV. HSE06, which hadn't been chosen beforehand, did better on the same five, with 0.37 eV in a value and 0.16 eV in a change. The barrier for electrons did worse than predicting no change, with a mean error of 1.2 eV on six junctions, whose values were derived from valence offsets and gaps, or from tunnelling fits that their authors call underestimates (Kim et al., 2017 and 2019; Cho et al., 2021). Alloys and the gaps are unchecked.", "properties": {"barrier for holes": {"bar": "missed, with too few cases, an error in a change of 0.43 eV, against a bar of 0.35 and 0.73 for predicting no change, and an error in a value of 0.58 eV, against a bar of 0.17", "least_change_taken_as_resolved": "0.75 eV"}}, "failed": {"barrier for electrons": "an error in a change of 0.83 eV, against a bar of 0.13 and 0.27 for predicting no change"}}, "warnings": "An alloy is one small ordered cell, the interfaces are undoped, and the atoms don't vibrate. Whether a layer could be grown, or would relax its strain, separate or take another structure, is untested. Each bulk layer keeps a centre of inversion, so a ferroelectric is calculated unpolarised. The superlattice's free planes can polarise. In five junctions with a titanate, barring their moves in the plane changed the r²SCAN line-up by up to 0.05 eV. Relaxed in the DFT code's r²SCAN, eleven alloys' lattice constants lay from 0.1% below to 0.8% above the interpolated ones, so an alloy's strains can be out by that much. Two B cations in equal amounts are in rock-salt order, whose gap may be far from a random alloy's. The layers share an AO plane at one interface and a BO₂ plane at the other, and the barriers are the mean of the two. Those planes leave no charge even where the cations' valences differ, so any electron gas is left out.", "definitions": "The barrier for electrons is the second layer's conduction edge less the first's, and that for holes is the first's valence edge less the second's. Of the four methods, the last is the result, and the only one that the check against measurements speaks of. The substrate only sets the lattice in the plane. Strain is positive under tension, against a lattice that in an alloy is interpolated linearly between calculated ones.", "barriers_from_the_first_layer_into_the_second_eV": {"r²SCAN": {"electrons": 1.364, "holes": 0.344}, "HSE06": {"electrons": 1.381, "holes": 0.379}, "dielectric-dependent hybrid": {"electrons": 1.51, "holes": 0.67}, "that hybrid with spin–orbit coupling": {"electrons": 1.648, "holes": 0.665}}, "calculated_alignment": "straddling (type I)", "layers": [{"material": "K₀.₅Ag₀.₅TaO₃", "is_an_ordered_model_of_an_alloy": true, "strains_along_the_cell_vectors_in_the_plane_percent": [1.96, 1.96], "principal_strains_in_the_plane_percent": [1.96, 1.96], "strain_along_the_growth_percent": -0.24, "mean_bonds_A": {"Ta–O": 2.004}, "mean_B_O_B_angles_degrees": {"in the plane": 179.9, "across the plane": 179.9}, "electronic_permittivity_r2scan": 5.36, "share_of_exact_exchange": 0.187, "orbitals_of_the_edges_r2scan": {"valence": {"O 2p": 0.848, "Ag 4d": 0.15}, "conduction": {"Ta 5d": 0.979, "Ag 4d": 0.019}}, "gap_eV": {"r²SCAN": 2.548, "HSE06": 3.515, "dielectric-dependent hybrid": 3.716, "that hybrid with spin–orbit coupling": 3.562}, "structure_before_relaxing_A": {"symbols": ["O", "O", "O", "O", "O", "O", "O", "O", "O", "O", "O", "O", "Ta", "Ta", "Ta", "Ta", "K", "Ag", "K", "Ag"], "cell": [[5.708, 0.0, 0.0], [0.0, 5.708, 0.0], [0.0, 0.0, 7.825102]], "positions": [[1.2843, 1.5697, -0.195622], [4.1383, 1.2843, 0.195622], [1.5697, 4.4237, -0.195622], [4.4237, 4.1383, 0.195622], [0.285408, 0.0, 1.956275], [2.568592, 2.854, 1.956275], [1.2843, 1.5697, 4.108173], [4.1383, 1.2843, 3.716929], [1.5697, 4.4237, 4.108173], [4.4237, 4.1383, 3.716929], [-0.285408, 0.0, 5.868826], [3.139408, 2.854, 5.868826], [0.0, 0.0, 0.0], [2.854, 2.854, 0.0], [0.0, 0.0, 3.912551], [2.854, 2.854, 3.912551], [2.854, 0.0, 1.956275], [0.0, 2.854, 1.956275], [2.854, 0.0, 5.868826], [0.0, 2.854, 5.868826]]}, "structure_after_relaxing_A": {"symbols": ["O", "O", "O", "O", "O", "O", "O", "O", "O", "O", "O", "O", "Ta", "Ta", "Ta", "Ta", "K", "Ag", "K", "Ag"], "cell": [[5.708, 0.0, 0.0], [0.0, 5.708, 0.0], [0.0, 0.0, 7.898306]], "positions": [[1.426432, 1.427567, 7.896357], [4.281375, 1.427378, 0.001413], [1.426625, 4.280622, 7.896893], [4.281568, 4.280433, 0.001949], [0.002113, 0.000477, 1.974576], [2.851095, 2.853654, 1.974576], [1.426432, 1.427567, 3.951102], [4.281375, 1.427378, 3.94774], [1.426625, 4.280622, 3.950565], [4.281568, 4.280433, 3.947204], [5.705887, -0.000477, 5.923729], [2.856905, 2.854346, 5.923729], [0.0, 0.0, 0.0], [2.854, 2.854, 0.0], [0.0, 0.0, 3.949153], [2.854, 2.854, 3.949153], [2.853838, 3e-05, 1.974576], [-0.000434, 2.854008, 1.974576], [2.854162, -3e-05, 5.923729], [0.000434, 2.853992, 5.923729]]}}, {"material": "SrZrO₃", "is_an_ordered_model_of_an_alloy": false, "strains_along_the_cell_vectors_in_the_plane_percent": [-1.79, -1.79], "principal_strains_in_the_plane_percent": [-1.79, -1.79], "strain_along_the_growth_percent": 1.28, "mean_bonds_A": {"Zr–O": 2.088}, "mean_B_O_B_angles_degrees": {"in the plane": 153.5, "across the plane": 158.8}, "electronic_permittivity_r2scan": 4.25, "share_of_exact_exchange": 0.235, "orbitals_of_the_edges_r2scan": {"valence": {"O 2p": 0.977, "Zr 4p": 0.005, "Sr 5s": 0.009}, "conduction": {"O 2p": 0.026, "Zr 4d": 0.973}}, "gap_eV": {"r²SCAN": 4.257, "HSE06": 5.275, "dielectric-dependent hybrid": 5.896, "that hybrid with spin–orbit coupling": 5.876}, "structure_before_relaxing_A": {"symbols": ["O", "O", "O", "O", "O", "O", "O", "O", "O", "O", "O", "O", "Zr", "Zr", "Zr", "Zr", "Sr", "Sr", "Sr", "Sr"], "cell": [[5.708, 0.0, 0.0], [0.0, 5.708, 0.0], [0.0, 0.0, 8.309537]], "positions": [[1.2843, 1.5697, -0.207723], [4.1383, 1.2843, 0.207723], [1.5697, 4.4237, -0.207723], [4.4237, 4.1383, 0.207723], [0.285421, 0.0, 2.077384], [2.568579, 2.854, 2.077384], [1.2843, 1.5697, 4.362492], [4.1383, 1.2843, 3.947045], [1.5697, 4.4237, 4.362492], [4.4237, 4.1383, 3.947045], [-0.285421, 0.0, 6.232152], [3.139421, 2.854, 6.232152], [0.0, 0.0, 0.0], [2.854, 2.854, 0.0], [0.0, 0.0, 4.154768], [2.854, 2.854, 4.154768], [2.854, 0.0, 2.077384], [0.0, 2.854, 2.077384], [2.854, 0.0, 6.232152], [0.0, 2.854, 6.232152]]}, "structure_after_relaxing_A": {"symbols": ["O", "O", "O", "O", "O", "O", "O", "O", "O", "O", "O", "O", "Zr", "Zr", "Zr", "Zr", "Sr", "Sr", "Sr", "Sr"], "cell": [[5.708, 0.0, 0.0], [0.0, 5.708, 0.0], [0.0, 0.0, 8.3252]], "positions": [[1.163362, 1.690881, 8.031573], [4.017362, 1.163119, 0.293627], [1.690638, 4.544881, 8.031573], [4.544638, 4.017119, 0.293627], [0.378951, 0.093075, 2.0813], [2.475049, 2.947075, 2.0813], [1.163362, 1.690881, 4.456226], [4.017362, 1.163119, 3.868973], [1.690638, 4.544881, 4.456226], [4.544638, 4.017119, 3.868973], [5.329049, -0.093075, 6.2439], [3.232951, 2.760925, 6.2439], [0.0, 0.0, -0.0], [2.854, 2.854, -0.0], [0.0, 0.0, 4.1626], [2.854, 2.854, 4.1626], [2.879237, -0.167969, 2.0813], [-0.025237, 2.686031, 2.0813], [2.828763, 0.167969, 6.2439], [0.025237, 3.021969, 6.2439]]}}], "superlattice": {"thicknesses_A": {"K₀.₅Ag₀.₅TaO₃": 21.7, "SrZrO₃": 27.1}, "atoms_held": [1, 3, 6, 8, 11, 14, 17, 20, 23, 26, 29, 31, 34, 36, 39, 42, 45, 48, 51, 53, 56, 59, 63, 66, 70, 73, 76, 79, 82, 85, 89, 92, 95, 98, 102, 105, 108, 111, 115, 118], "structure_before_relaxing_A": {"symbols": ["O", "O", "O", "O", "O", "O", "O", "O", "O", "O", "O", "O", "O", "O", "O", "O", "O", "O", "O", "O", "O", "O", "O", "O", "O", "O", "O", "O", "O", "O", "O", "O", "O", "Ta", "Ta", "Ta", "Ta", "Ta", "Ta", "Ta", "Ta", "Ta", "Ta", "Ta", "K", "K", "K", "Ag", "Ag", "Ag", "K", "K", "Ag", "Ag", "Ag", "O", "O", "O", "O", "O", "O", "O", "O", "O", "O", "O", "O", "O", "O", "O", "O", "O", "O", "O", "O", "O", "O", "O", "O", "O", "O", "O", "O", "O", "O", "O", "O", "O", "O", "O", "O", "O", "O", "O", "Zr", "Zr", "Zr", "Zr", "Zr", "Zr", "Zr", "Zr", "Zr", "Zr", "Zr", "Zr", "Zr", "Sr", "Sr", "Sr", "Sr", "Sr", "Sr", "Sr", "Sr", "Sr", "Sr", "Sr", "Sr", "Sr"], "cell": [[5.708, 0.0, 0.0], [0.0, 5.708, 0.0], [0.0, 0.0, 48.777242]], "positions": [[1.426432, 1.427567, 48.775293], [1.426432, 1.427567, 7.896357], [1.426432, 1.427567, 15.794663], [4.281375, 1.427378, 7.899719], [4.281375, 1.427378, 15.798025], [1.426625, 4.280622, 48.775829], [1.426625, 4.280622, 7.896893], [1.426625, 4.280622, 15.795199], [4.281568, 4.280433, 7.900255], [4.281568, 4.280433, 15.798561], [0.002113, 0.000477, 1.974576], [0.002113, 0.000477, 9.872882], [0.002113, 0.000477, 17.771188], [2.851095, 2.853654, 1.974576], [2.851095, 2.853654, 9.872882], [2.851095, 2.853654, 17.771188], [1.426432, 1.427567, 3.951102], [1.426432, 1.427567, 11.849408], [1.426432, 1.427567, 19.747714], [4.281375, 1.427378, 3.94774], [4.281375, 1.427378, 11.846046], [4.281375, 1.427378, 19.744352], [1.426625, 4.280622, 3.950565], [1.426625, 4.280622, 11.848871], [1.426625, 4.280622, 19.747177], [4.281568, 4.280433, 3.947204], [4.281568, 4.280433, 11.84551], [4.281568, 4.280433, 19.743816], [5.705887, 5.707523, 5.923729], [5.705887, 5.707523, 13.822035], [2.856905, 2.854346, 5.923729], [2.856905, 2.854346, 13.822035], [2.856905, 2.854346, 21.720341], [0.0, 0.0, 0.0], [0.0, 0.0, 7.898306], [0.0, 0.0, 15.796612], [2.854, 2.854, 7.898306], [2.854, 2.854, 15.796612], [0.0, 0.0, 3.949153], [0.0, 0.0, 11.847459], [0.0, 0.0, 19.745765], [2.854, 2.854, 3.949153], [2.854, 2.854, 11.847459], [2.854, 2.854, 19.745765], [2.853838, 3e-05, 1.974576], [2.853838, 3e-05, 9.872882], [2.853838, 3e-05, 17.771188], [5.707566, 2.854008, 1.974576], [5.707566, 2.854008, 9.872882], [5.707566, 2.854008, 17.771188], [2.854162, 5.70797, 5.923729], [2.854162, 5.70797, 13.822035], [0.000434, 2.853992, 5.923729], [0.000434, 2.853992, 13.822035], [0.000434, 2.853992, 21.720341], [1.163362, 1.690881, 23.508015], [1.163362, 1.690881, 31.833215], [1.163362, 1.690881, 40.158415], [4.017362, 1.163119, 24.095269], [4.017362, 1.163119, 32.420469], [4.017362, 1.163119, 40.745669], [4.017362, 1.163119, 0.293627], [1.690638, 4.544881, 23.508015], [1.690638, 4.544881, 31.833215], [1.690638, 4.544881, 40.158415], [4.544638, 4.017119, 24.095269], [4.544638, 4.017119, 32.420469], [4.544638, 4.017119, 40.745669], [4.544638, 4.017119, 0.293627], [0.378951, 0.093075, 25.882942], [0.378951, 0.093075, 34.208142], [0.378951, 0.093075, 42.533342], [2.475049, 2.947075, 25.882942], [2.475049, 2.947075, 34.208142], [2.475049, 2.947075, 42.533342], [1.163362, 1.690881, 28.257868], [1.163362, 1.690881, 36.583068], [1.163362, 1.690881, 44.908268], [4.017362, 1.163119, 27.670615], [4.017362, 1.163119, 35.995815], [4.017362, 1.163119, 44.321015], [1.690638, 4.544881, 28.257868], [1.690638, 4.544881, 36.583068], [1.690638, 4.544881, 44.908268], [4.544638, 4.017119, 27.670615], [4.544638, 4.017119, 35.995815], [4.544638, 4.017119, 44.321015], [5.329049, 5.614925, 21.720342], [5.329049, 5.614925, 30.045542], [5.329049, 5.614925, 38.370742], [5.329049, 5.614925, 46.695942], [3.232951, 2.760925, 30.045542], [3.232951, 2.760925, 38.370742], [3.232951, 2.760925, 46.695942], [0.0, 0.0, 23.801642], [0.0, 0.0, 32.126842], [0.0, 0.0, 40.452042], [2.854, 2.854, 23.801642], [2.854, 2.854, 32.126842], [2.854, 2.854, 40.452042], [2.854, 2.854, 0.0], [0.0, 0.0, 27.964242], [0.0, 0.0, 36.289442], [0.0, 0.0, 44.614642], [2.854, 2.854, 27.964242], [2.854, 2.854, 36.289442], [2.854, 2.854, 44.614642], [2.879237, 5.540031, 25.882942], [2.879237, 5.540031, 34.208142], [2.879237, 5.540031, 42.533342], [5.682763, 2.686031, 25.882942], [5.682763, 2.686031, 34.208142], [5.682763, 2.686031, 42.533342], [2.828763, 0.167969, 21.720342], [2.828763, 0.167969, 30.045542], [2.828763, 0.167969, 38.370742], [2.828763, 0.167969, 46.695942], [0.025237, 3.021969, 30.045542], [0.025237, 3.021969, 38.370742], [0.025237, 3.021969, 46.695942]]}, "structure_after_relaxing_A": {"symbols": ["O", "O", "O", "O", "O", "O", "O", "O", "O", "O", "O", "O", "O", "O", "O", "O", "O", "O", "O", "O", "O", "O", "O", "O", "O", "O", "O", "O", "O", "O", "O", "O", "O", "Ta", "Ta", "Ta", "Ta", "Ta", "Ta", "Ta", "Ta", "Ta", "Ta", "Ta", "K", "K", "K", "Ag", "Ag", "Ag", "K", "K", "Ag", "Ag", "Ag", "O", "O", "O", "O", "O", "O", "O", "O", "O", "O", "O", "O", "O", "O", "O", "O", "O", "O", "O", "O", "O", "O", "O", "O", "O", "O", "O", "O", "O", "O", "O", "O", "O", "O", "O", "O", "O", "O", "O", "Zr", "Zr", "Zr", "Zr", "Zr", "Zr", "Zr", "Zr", "Zr", "Zr", "Zr", "Zr", "Zr", "Sr", "Sr", "Sr", "Sr", "Sr", "Sr", "Sr", "Sr", "Sr", "Sr", "Sr", "Sr", "Sr"], "cell": [[5.708, 0.0, 0.0], [0.0, 5.708, 0.0], [0.0, 0.0, 48.777242]], "positions": [[1.305305, 1.458436, 48.439752], [1.426432, 1.427567, 7.896357], [1.413927, 1.421914, 15.740613], [4.281375, 1.427378, 7.899719], [4.270568, 1.432288, 15.824338], [1.533976, 4.431623, 48.467404], [1.426625, 4.280622, 7.896893], [1.412799, 4.286471, 15.771507], [4.281568, 4.280433, 7.900255], [4.26546, 4.273857, 15.848097], [0.118414, 0.072798, 1.946751], [0.002113, 0.000477, 9.872882], [0.095433, 0.027148, 17.777492], [2.717116, 2.820464, 2.021026], [2.851095, 2.853654, 9.872882], [2.696188, 2.802521, 17.765642], [1.417234, 1.435271, 4.036521], [1.426432, 1.427567, 11.849408], [1.413522, 1.431913, 19.938011], [4.283041, 1.424963, 3.914885], [4.281375, 1.427378, 11.846046], [4.224987, 1.324892, 19.705285], [1.424522, 4.296403, 3.99316], [1.426625, 4.280622, 11.848871], [1.571027, 4.36815, 19.861818], [4.291481, 4.297401, 3.87872], [4.281568, 4.280433, 11.84551], [4.370881, 4.195006, 19.536514], [5.674906, 5.699751, 5.920574], [5.705887, 5.707523, 13.822035], [2.920437, 2.867798, 5.933784], [2.856905, 2.854346, 13.822035], [3.143638, 2.88917, 21.672758], [-0.010384, 0.01045, -0.024521], [0.0, 0.0, 7.898306], [0.106345, 0.01413, 15.796484], [2.854, 2.854, 7.898306], [2.953625, 2.857521, 15.800067], [-0.10994, 0.011556, 3.94676], [0.0, 0.0, 11.847459], [0.007562, 0.111033, 19.760134], [2.702661, 2.858184, 3.955188], [2.854, 2.854, 11.847459], [2.908107, 2.977563, 19.746255], [2.826893, -0.004467, 1.981171], [2.853838, 3e-05, 9.872882], [2.882194, 0.026169, 17.746738], [5.598065, 2.860512, 2.029367], [5.707566, 2.854008, 9.872882], [5.789523, 2.928514, 17.739915], [2.828051, 5.709686, 5.934112], [2.854162, 5.70797, 13.822035], [-0.081681, 2.857609, 5.949316], [0.000434, 2.853992, 13.822035], [-0.029154, 2.954562, 21.874536], [1.143565, 1.730925, 23.487816], [1.163362, 1.690881, 31.833215], [1.161995, 1.690004, 40.158327], [4.013151, 1.184518, 23.980827], [4.017362, 1.163119, 32.420469], [4.01345, 1.155155, 40.737863], [4.192731, 1.221052, -0.063092], [1.778107, 4.653141, 23.643319], [1.690638, 4.544881, 31.833215], [1.692977, 4.545091, 40.168526], [4.492904, 4.093336, 24.189366], [4.544638, 4.017119, 32.420469], [4.549934, 4.011157, 40.745083], [4.525328, 4.11593, 0.100951], [0.359648, 0.145515, 25.870258], [0.378951, 0.093075, 34.208142], [0.360225, 0.099061, 42.536506], [2.478487, 2.890054, 25.8721], [2.475049, 2.947075, 34.208142], [2.490256, 2.924078, 42.527413], [1.167959, 1.69234, 28.272073], [1.163362, 1.690881, 36.583068], [1.139397, 1.703223, 44.898029], [4.019611, 1.168537, 27.686979], [4.017362, 1.163119, 35.995815], [4.004751, 1.136169, 44.383254], [1.691587, 4.548913, 28.22842], [1.690638, 4.544881, 36.583068], [1.726324, 4.572403, 44.831595], [4.543262, 4.025416, 27.657559], [4.544638, 4.017119, 35.995815], [4.561313, 3.996929, 44.344959], [5.459278, 5.516198, 21.667589], [5.333273, 5.611065, 30.042759], [5.329049, 5.614925, 38.370742], [5.428898, 5.582992, 46.725592], [3.230577, 2.772225, 30.043522], [3.232951, 2.760925, 38.370742], [3.161624, 2.83815, 46.6769], [0.022861, -0.019423, 23.801793], [0.0, 0.0, 32.126842], [-0.002089, -0.000511, 40.447795], [2.836179, 2.874329, 23.804491], [2.854, 2.854, 32.126842], [2.857469, 2.851, 40.448575], [2.861399, 2.873236, -0.023989], [0.00161, 0.008784, 27.959507], [0.0, 0.0, 36.289442], [0.01408, -0.019742, 44.608951], [2.856411, 2.856872, 27.959548], [2.854, 2.854, 36.289442], [2.84375, 2.841799, 44.608886], [2.898211, 5.559378, 25.857044], [2.879237, 5.540031, 34.208142], [2.878614, 5.537403, 42.540811], [5.682312, 2.693903, 25.867195], [5.682763, 2.686031, 34.208142], [5.689366, 2.684542, 42.53695], [2.860257, 0.149329, 21.75997], [2.827267, 0.168313, 30.034663], [2.828763, 0.167969, 38.370742], [2.846569, 0.110102, 46.695751], [0.023708, 3.023543, 30.043597], [0.025237, 3.021969, 38.370742], [-0.006133, 2.953263, 46.745711]]}}, "run_times": ["r²SCAN relaxation of a strained layer in the DFT code, 4 runs (20 atoms): 54 to 76 s each on 16 vCPUs (Intel Xeon).", "r²SCAN bands and permittivity of a strained layer in the DFT code, 2 runs (20 atoms): 104 to 193 s each on 16 vCPUs (Intel Xeon).", "r²SCAN, HSE06, dielectric-dependent hybrid and spin–orbit levels of a strained layer in the DFT code, 2 runs (20 atoms): 104 to 215 s each on 16 vCPUs (AMD EPYC, Intel Xeon).", "r²SCAN relaxation of the superlattice (120 atoms): 569 s on 16 vCPUs (Intel Xeon)."]}